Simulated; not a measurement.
{"formula": "Ti3AsN2", "space_group": "P6_3/mmc", "property": "band gap", "method": {"name": "HSE06, without phonons or spin–orbit coupling", "program": "dft", "known_error": "In our tests HSE06 closed several narrow gaps, of up to 0.3 eV, and an optical one of 0.75 eV. A zero can also be false where the real crystal has a lower symmetry."}, "notes": ["The calculation keeps the crystal's symmetry, so it could miss a gap that needs orbitals or charges to order, or atoms to pair."], "values": {"band_gap_eV": 0.0}, "structure": {"cell": {"a": 3.123, "c": 16.569}, "sites": [["Ti", "2a", 0, 0, 0], ["Ti", "4f", "1/3", "2/3", 0.137], ["As", "2b", 0, 0, 0.25], ["N", "4f", "1/3", "2/3", 0.5731]], "relaxed_in": "r²SCAN", "starting_structure": "a calculated one from the Open Quantum Materials Database"}, "ground_state": {"method": "r²SCAN", "program": "dft", "energy_above_hull_meV_per_atom": 99, "band_gap_eV": 0.0, "magnetic_order": "none"}, "run_times": {"this_property": ["HSE06 single point with band energies (12 atoms, 162 k-points, bands at 11 k-points): 30 s on 16 vCPUs (AMD EPYC).", "HSE06 single point (12 atoms, 162 k-points): 12 s on 16 vCPUs (AMD EPYC).", "Together these used 11 vCPU-minutes."]}}